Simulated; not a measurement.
{"formula": "EuMgSi", "space_group": "Pnma", "property": "electric field gradients and quadrupole couplings", "method": {"name": "r²SCAN", "program": "dft", "known_error": "In our tests on 74 crystals, none a known magnet or with a U, 83 quadrupole couplings lay typically 10% from the measured ones, but small ones can be far off, and in four salts with nearly degenerate d orbitals Fe's Mössbauer splittings were mostly 1.6 to 3 times too large."}, "notes": ["The gradients are for atoms at rest. Vzz is the tensor's principal value of largest size. A coupling is the size of eQVzz/h, for the isotope's tabulated quadrupole moment Q (Stone, IAEA, INDC(NDS)-0833, 2021).", "Spin–orbit coupling is left out, which can move the gradients at and beside Eu. In our tests it moved some heavy elements' by next to nothing, and Bi's in Bi₂Se₃ by over half.", "We haven't compared a gradient at Eu with measurement, so the known error doesn't cover it.", "The gradients are those of the magnetic state, whose order, uneven filling of the orbitals or slight distortion can give a site a gradient or an asymmetry that the structure's symmetry forbids. Where it makes a site's atoms differ, the largest is given. An NQR line leaves out the hyperfine field of that order, which would split it.", "The remaining notes are on the crystal's structure and ground state.", "r²SCAN puts Eu's filled 4f levels too high, which narrows the gap of a compound of divalent Eu or closes it, and its volume can be 5% too small.", "r²SCAN can choose the wrong magnetic order in a metal."], "caution": "Some of these results are doubtful; see the notes after them.", "structure": {"cell": {"a": 7.571, "b": 4.487, "c": 8.391}, "sites": [["Eu", "4c", 0.017, 0.25, 0.1834], ["Mg", "4c", 0.1459, 0.25, 0.5646], ["Si", "4c", 0.2761, 0.25, 0.8887]], "relaxed_in": "r²SCAN", "starting_structure": "a calculated one from the Materials Project"}, "values": {"sites": {"Eu": {"Vzz_1e21_V_per_m2": 7.21, "asymmetry": 0.28, "isotope": "151Eu", "quadrupole_coupling_size_MHz": 157, "highest_NQR_line_MHz": 46.5}, "Mg": {"Vzz_1e21_V_per_m2": 0.61, "asymmetry": 0.37, "Vzz_axis": "at 80° to its shortest bond (to Si)", "isotope": "25Mg", "quadrupole_coupling_size_MHz": 2.93, "highest_NQR_line_MHz": 0.858}, "Si": {"Vzz_1e21_V_per_m2": 2.44, "asymmetry": 0.45}}}, "ground_state": {"method": "r²SCAN", "program": "dft", "energy_above_hull_meV_per_atom": 0, "magnetic_order": "ferromagnetic"}, "notes_on_the_results": {"notes": ["At Eu and Si, a coarser mesh of k-points may change the gradient by up to a quarter, or by 0.04 × 10²¹ V/m² where it is small."]}, "run_times": {"this_property": ["r²SCAN single point with electric field gradients, 2 runs (12 atoms, spin-polarised): 40 s (320 k-points) and 82 s (660 k-points) on 16 vCPUs (AMD EPYC)."]}}